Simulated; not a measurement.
{"material": "amorphous Al₀.₇Ga₀.₃O₁.₅ on Si", "family": "amorphous insulators on silicon, germanium and other cubic channels", "design": {"channel": "Si", "host": "Al", "guest": "Ga", "share": 0.3, "nitrogen": 0}, "what": "one periodic stack of amorphous Al₀.₇Ga₀.₃O₁.₅ and Si(001), with two interfaces", "formula": "Al38Ga16O97Si88", "method": "A stack is periodic, with two abrupt interfaces on Si(001), and has no native oxide, interlayer, hydrogen or fixed charge. The insulator has just enough extra anions to take the electrons of the faces' cut bonds. The insulator was melted and quenched between the faces by the learned potential PET-MAD, with every mass set to 25 u, under restraints that keep the channel whole, its back bonds free of anions, the anions apart and the film unpolarised. Then r²SCAN relaxed it for up to about eight steps at one k-point, with the channel's inner planes held, and lined up the two sides by the potentials at their atoms. The insulator's edges are medians over 6 cells of the glass alone, which PET-MAD quenched and r²SCAN relaxed. They are from PBE0 with 1/ε∞ of exact exchange, in one snapshot of PET-MAD's zero-point and 300 K vibrations. The channel's edges are HSE06's at r²SCAN's lattice, with the valence edge raised as spin–orbit coupling raises r²SCAN's. The code is our DFT code, but for the channel's lattice and spin–orbit shift and the glass's ε∞, which are VASP's.", "check_against_measurements": {"summary": "This method failed its check, against internal photoemission from one group on 12 channels and photoemission from seven groups on silicon. Between channels, a change in the insulator's conduction edge over the channel's valence edge was 0.68 eV off (root mean square), where 0.5 was allowed and predicting no change gives 0.70. A change of insulator was 0.69 eV off for electrons, against 0.64, and 0.87 for holes, against 0.92. Without silica, both were about twice as far off as predicting no change. Against internal photoemission, the conduction edges of insulators other than silica lay 0.5 eV too low on silicon, on average, and 0.5 eV too high on germanium. Barriers for holes were 0.7 eV too high on average, and Al₂O₃'s and HfO₂'s on silicon 0.9 to 2.3 eV too high. Nine of the alloy channels weren't compared, SiGe among them. The channel's gap, which the barrier for electrons subtracts, is unchecked, as are the density, the permittivity and the bonds.", "properties": {}}, "caveats": ["The potential feels no long-range field, and it sets where the ions near the interface end up, and so the interface's dipole. Melting eight pairs again in r²SCAN moved their mean barriers by up to 0.7 eV, and the standard errors leave that out.", "A stack has a gap if r²SCAN gives it over 0.3 eV at its one k-point. The others are averaged in, and the mean is unsound if they are the majority.", "By our own rule, a cell is partly crystallised if its cations' strongest Bragg peak is over half a perfect crystal's. Glassy ones have 0.15 to 0.4 of it, and some lie between.", "The hybrid's gaps of these glasses can miss those of real films by about 2 eV either way. Silica's is 9.9 eV against a measured 8.9 (Afanas'ev and Stesmans, 2000)."], "why_null": "On silicon, melts by this potential put the conduction edges of Al₂O₃, AlN and ZrO₂ 0.9 to 1.7 eV below those from internal photoemission, so such melts' barriers are left null where the cations are mostly Al or mostly Zr.", "against_photoemission": "This very pair wasn't compared. In the check's Al₂O₃ on Si, the insulator's conduction edge over the channel's valence edge is 1.37 eV below the median of 4 series of measurements (whose values span 0.6 eV), and the barrier for holes is 1.87 eV above the median of 6 series of measurements (whose values span 1.0 eV). This design may miss by another amount.", "this_stack": {"electron_barrier_ev": null, "hole_barrier_ev": null, "r2scan_gap_at_one_k_point_ev": 0.067}, "mean_of_all_stacks": {"electron_barrier_ev": null, "hole_barrier_ev": null, "percent_with_a_gap": 20.0}, "partly_crystallised": false, "strongest_bragg_peak_of_the_cations": 0.42, "mean_atom_of_the_channel_faces": {"bonds_to_insulator_anions": 2.0, "bonds_to_insulator_cations": 0.0, "bonds_along_the_face": 0.0, "share_with_under_four_bonds": 0.0}, "largest_force_left_ev_angstrom": 0.082, "quench_ps": 14.1, "structure_from_learned_potential": {"lattice_angstrom": [[10.88, 0.0, 0.0], [0.0, 10.88, 0.0], [0.0, 0.0, 31.157]], "sites_fractional": [["Si", 0.0225, 0.0247, 0.4356], ["Si", 0.2305, 0.2272, 0.4354], ["Si", 0.9716, 0.4835, 0.4489], ["Si", 0.2675, 0.7651, 0.4341], ["Si", 0.4804, 0.9652, 0.4356], ["Si", 0.7835, 0.2634, 0.4325], ["Si", 0.521, 0.5141, 0.4451], ["Si", 0.7229, 0.7313, 0.4377], ["Si", 0.1205, 0.3812, 0.3984], ["Si", 0.3764, 0.1202, 0.394], ["Si", 0.1256, 0.8764, 0.3926], ["Si", 0.3793, 0.6171, 0.3958], ["Si", 0.6258, 0.3735, 0.397], ["Si", 0.8894, 0.1294, 0.3883], ["Si", 0.6267, 0.8717, 0.3916], ["Si", 0.8752, 0.6234, 0.3981], ["Si", 0.009, 0.2592, 0.3479], ["Si", 0.2509, 0.999, 0.3487], ["Si", 0.9977, 0.7479, 0.3514], ["Si", 0.2488, 0.4989, 0.3519], ["Si", 0.5017, 0.2502, 0.3514], ["Si", 0.7525, 0.0024, 0.3496], ["Si", 0.4981, 0.746, 0.3494], ["Si", 0.7496, 0.5007, 0.3516], ["Si", 0.125, 0.125, 0.3055], ["Si", 0.375, 0.375, 0.3055], ["Si", 0.125, 0.625, 0.3055], ["Si", 0.375, 0.875, 0.3055], ["Si", 0.625, 0.125, 0.3055], ["Si", 0.875, 0.375, 0.3055], ["Si", 0.625, 0.625, 0.3055], ["Si", 0.875, 0.875, 0.3055], ["Si", 0.0, 0.0, 0.2619], ["Si", 0.25, 0.25, 0.2619], ["Si", 0.0, 0.5, 0.2619], ["Si", 0.25, 0.75, 0.2619], ["Si", 0.5, 0.0, 0.2619], ["Si", 0.75, 0.25, 0.2619], ["Si", 0.5, 0.5, 0.2619], ["Si", 0.75, 0.75, 0.2619], ["Si", 0.125, 0.375, 0.2182], ["Si", 0.375, 0.125, 0.2182], ["Si", 0.125, 0.875, 0.2182], ["Si", 0.375, 0.625, 0.2182], ["Si", 0.625, 0.375, 0.2182], ["Si", 0.875, 0.125, 0.2182], ["Si", 0.625, 0.875, 0.2182], ["Si", 0.875, 0.625, 0.2182], ["Si", 0.0, 0.25, 0.1746], ["Si", 0.25, 0.0, 0.1746], ["Si", 0.0, 0.75, 0.1746], ["Si", 0.25, 0.5, 0.1746], ["Si", 0.5, 0.25, 0.1746], ["Si", 0.75, 0.0, 0.1746], ["Si", 0.5, 0.75, 0.1746], ["Si", 0.75, 0.5, 0.1746], ["Si", 0.125, 0.125, 0.1309], ["Si", 0.375, 0.375, 0.1309], ["Si", 0.125, 0.625, 0.1309], ["Si", 0.375, 0.875, 0.1309], ["Si", 0.625, 0.125, 0.1309], ["Si", 0.875, 0.375, 0.1309], ["Si", 0.625, 0.625, 0.1309], ["Si", 0.875, 0.875, 0.1309], ["Si", 0.0002, 0.999, 0.0861], ["Si", 0.2494, 0.2508, 0.0858], ["Si", 0.9996, 0.5005, 0.0865], ["Si", 0.2557, 0.7465, 0.0878], ["Si", 0.495, 0.0034, 0.089], ["Si", 0.749, 0.2495, 0.0847], ["Si", 0.5028, 0.4977, 0.084], ["Si", 0.7519, 0.7469, 0.086], ["Si", 0.1271, 0.3785, 0.0418], ["Si", 0.3694, 0.1188, 0.0426], ["Si", 0.1301, 0.8701, 0.0454], ["Si", 0.3805, 0.6286, 0.0406], ["Si", 0.6229, 0.3708, 0.037], ["Si", 0.8768, 0.1218, 0.0404], ["Si", 0.618, 0.8756, 0.0478], ["Si", 0.8743, 0.6209, 0.0402], ["Si", 0.9889, 0.267, 0.9978], ["Si", 0.2649, 0.9718, 0.9979], ["Si", 0.0257, 0.7315, 0.0012], ["Si", 0.2324, 0.5271, 0.9982], ["Si", 0.5111, 0.2151, 0.9967], ["Si", 0.7184, 0.0115, 0.0028], ["Si", 0.4868, 0.7797, 0.998], ["Si", 0.7766, 0.4723, 0.9935], ["Ga", 0.2976, 0.6315, 0.8245], ["Al", 0.0482, 0.581, 0.8445], ["O", 0.7944, 0.2021, 0.6887], ["O", 0.9941, 0.0948, 0.6466], ["O", 0.9796, 0.8051, 0.9591], ["O", 0.8975, 0.9798, 0.728], ["O", 0.1805, 0.1588, 0.7062], ["Al", 0.2538, 0.11, 0.8417], ["Ga", 0.6651, 0.3942, 0.756], ["O", 0.2137, 0.7113, 0.4781], ["O", 0.7223, 0.1657, 0.7722], ["O", 0.2845, 0.019, 0.7891], ["Al", 0.4255, 0.9511, 0.5311], ["O", 0.8814, 0.3668, 0.986], ["O", 0.4892, 0.0062, 0.5805], ["Al", 0.1773, 0.0437, 0.5577], ["Al", 0.8404, 0.7275, 0.8525], ["O", 0.5699, 0.6366, 0.8036], ["O", 0.4152, 0.1123, 0.8637], ["Al", 0.9891, 0.1842, 0.5984], ["Al", 0.851, 0.3219, 0.6573], ["Al", 0.7032, 0.7784, 0.6638], ["O", 0.604, 0.6564, 0.6441], ["O", 0.41, 0.3238, 0.566], ["O", 0.0191, 0.0844, 0.5556], ["Al", 0.9163, 0.8677, 0.7706], ["Al", 0.6359, 0.1723, 0.6721], ["O", 0.3138, 0.0737, 0.5284], ["O", 0.81, 0.8512, 0.8891], ["O", 0.154, 0.9971, 0.8628], ["O", 0.2305, 0.0571, 0.6125], ["Al", 0.5473, 0.0231, 0.8528], ["Al", 0.2882, 0.8205, 0.684], ["Al", 0.4872, 0.4628, 0.5502], ["O", 0.4154, 0.198, 0.7415], ["O", 0.3736, 0.8069, 0.5475], ["O", 0.0064, 0.5414, 0.4948], ["O", 0.5908, 0.0614, 0.7112], ["Ga", 0.8544, 0.0718, 0.8595], ["O", 0.1175, 0.281, 0.5991], ["Al", 0.3725, 0.2299, 0.9028], ["O", 0.1583, 0.649, 0.5641], ["Ga", 0.9616, 0.9315, 0.5312], ["O", 0.1963, 0.5701, 0.8713], ["O", 0.9476, 0.9674, 0.475], ["Al", 0.7401, 0.5264, 0.8909], ["Ga", 0.5712, 0.2505, 0.5835], ["O", 0.4151, 0.5785, 0.5809], ["O", 0.8016, 0.5763, 0.5458], ["O", 0.6499, 0.8018, 0.7182], ["O", 0.5626, 0.1898, 0.5278], ["O", 0.3783, 0.7817, 0.8227], ["O", 0.8049, 0.7607, 0.7956], ["Ga", 0.6741, 0.6914, 0.763], ["Al", 0.2229, 0.7634, 0.53], ["O", 0.5596, 0.8737, 0.8746], ["O", 0.4037, 0.8391, 0.7321], ["Al", 0.5635, 0.1319, 0.7627], ["Ga", 0.6746, 0.0734, 0.5069], ["O", 0.1999, 0.0151, 0.9545], ["O", 0.2166, 0.2008, 0.89], ["O", 0.9645, 0.7525, 0.7267], ["Al", 0.2674, 0.6154, 0.6041], ["O", 0.628, 0.7962, 0.5717], ["O", 0.3923, 0.3724, 0.8775], ["O", 0.7645, 0.9933, 0.5483], ["O", 0.3691, 0.8714, 0.4497], ["O", 0.6265, 0.4121, 0.5775], ["O", 0.9725, 0.5094, 0.5929], ["O", 0.6826, 0.1126, 0.8597], ["O", 0.0022, 0.3671, 0.6724], ["Ga", 0.7083, 0.2779, 0.8334], ["O", 0.1889, 0.408, 0.7316], ["O", 0.6632, 0.1403, 0.6168], ["Al", 0.111, 0.1055, 0.92], ["Al", 0.3212, 0.5058, 0.9007], ["Al", 0.5288, 0.7189, 0.8507], ["O", 0.8833, 0.5653, 0.8632], ["Al", 0.9607, 0.872, 0.6861], ["O", 0.4454, 0.2368, 0.951], ["O", 0.7488, 0.9317, 0.9578], ["O", 0.5595, 0.3226, 0.7979], ["O", 0.532, 0.982, 0.4875], ["Al", 0.0809, 0.2917, 0.7136], ["O", 0.6779, 0.6768, 0.8789], ["O", 0.5242, 0.9994, 0.7953], ["O", 0.9247, 0.7722, 0.5481], ["O", 0.376, 0.8756, 0.9847], ["O", 0.1459, 0.6202, 0.793], ["O", 0.799, 0.3984, 0.7903], ["O", 0.1251, 0.6274, 0.985], ["Al", 0.4916, 0.443, 0.8374], ["Ga", 0.3916, 0.2254, 0.5181], ["O", 0.9533, 0.0422, 0.908], ["O", 0.4133, 0.474, 0.6893], ["O", 0.1394, 0.8979, 0.5386], ["Ga", 0.49, 0.7283, 0.5989], ["O", 0.4651, 0.2074, 0.6488], ["O", 0.3063, 0.2891, 0.4749], ["O", 0.2211, 0.2368, 0.7986], ["Al", 0.0652, 0.8946, 0.8349], ["O", 0.378, 0.9617, 0.6721], ["Al", 0.9836, 0.6098, 0.5465], ["O", 0.8499, 0.8214, 0.6509], ["O", 0.3382, 0.7361, 0.6358], ["O", 0.4365, 0.5926, 0.8705], ["Al", 0.141, 0.0541, 0.6608], ["O", 0.8623, 0.2883, 0.6019], ["O", 0.2964, 0.4839, 0.9538], ["O", 0.1994, 0.5123, 0.642], ["O", 0.8729, 0.3683, 0.4549], ["O", 0.0905, 0.8597, 0.7801], ["O", 0.7378, 0.1598, 0.4652], ["O", 0.6221, 0.1164, 0.9862], ["O", 0.6044, 0.8997, 0.6472], ["O", 0.1309, 0.8978, 0.6791], ["O", 0.2214, 0.6799, 0.7116], ["Al", 0.1082, 0.721, 0.7511], ["Ga", 0.7967, 0.4578, 0.5876], ["Al", 0.2085, 0.4013, 0.7916], ["Al", 0.0766, 0.4182, 0.6213], ["O", 0.35, 0.4783, 0.8019], ["Al", 0.8946, 0.9103, 0.9328], ["Ga", 0.6565, 0.9676, 0.5943], ["O", 0.0521, 0.2174, 0.9555], ["O", 0.6692, 0.546, 0.7293], ["O", 0.6468, 0.4162, 0.8647], ["O", 0.8795, 0.2358, 0.8439], ["Ga", 0.7567, 0.7379, 0.5377], ["Al", 0.6631, 0.8174, 0.9169], ["O", 0.0097, 0.748, 0.8512], ["Al", 0.526, 0.9138, 0.6992], ["Ga", 0.4304, 0.3077, 0.6963], ["O", 0.6231, 0.6232, 0.448], ["O", 0.0597, 0.4229, 0.8165], ["Ga", 0.3956, 0.0613, 0.6258], ["O", 0.7463, 0.7963, 0.4834], ["O", 0.5661, 0.751, 0.9552], ["O", 0.7421, 0.5184, 0.9459], ["Ga", 0.6124, 0.5115, 0.6742], ["O", 0.7579, 0.452, 0.6491], ["O", 0.9721, 0.2402, 0.7527], ["O", 0.9222, 0.9705, 0.8183], ["Al", 0.9385, 0.3262, 0.802], ["Al", 0.2692, 0.1441, 0.755], ["O", 0.4905, 0.4793, 0.495], ["Al", 0.3917, 0.899, 0.7842], ["O", 0.1289, 0.1239, 0.4521], ["Al", 0.8471, 0.1331, 0.7369], ["Al", 0.2579, 0.5258, 0.6958], ["O", 0.6028, 0.3249, 0.7022]]}, "structure_after_r2scan": {"lattice_angstrom": [[10.88, 0.0, 0.0], [0.0, 10.88, 0.0], [0.0, 0.0, 31.157]], "sites_fractional": [["Si", 0.0213, 0.0261, 0.4346], ["Si", 0.2276, 0.2279, 0.4348], ["Si", 0.972, 0.4885, 0.4477], ["Si", 0.2658, 0.7673, 0.4339], ["Si", 0.4766, 0.9659, 0.4348], ["Si", 0.7853, 0.2674, 0.433], ["Si", 0.5204, 0.518, 0.4439], ["Si", 0.7203, 0.7342, 0.4372], ["Si", 0.1197, 0.3838, 0.3986], ["Si", 0.3752, 0.1225, 0.3939], ["Si", 0.1242, 0.877, 0.3926], ["Si", 0.378, 0.6194, 0.3959], ["Si", 0.6246, 0.3743, 0.3978], ["Si", 0.8865, 0.1308, 0.3884], ["Si", 0.6243, 0.8734, 0.3912], ["Si", 0.8741, 0.6268, 0.3983], ["Si", 0.0085, 0.2595, 0.3482], ["Si", 0.2508, 0.9988, 0.3488], ["Si", 0.9975, 0.7482, 0.351], ["Si", 0.2488, 0.4993, 0.3516], ["Si", 0.5021, 0.2508, 0.3512], ["Si", 0.752, 0.0027, 0.3493], ["Si", 0.4973, 0.7462, 0.3492], ["Si", 0.7495, 0.501, 0.3519], ["Si", 0.125, 0.125, 0.3055], ["Si", 0.375, 0.375, 0.3055], ["Si", 0.125, 0.625, 0.3055], ["Si", 0.375, 0.875, 0.3055], ["Si", 0.625, 0.125, 0.3055], ["Si", 0.875, 0.375, 0.3055], ["Si", 0.625, 0.625, 0.3055], ["Si", 0.875, 0.875, 0.3055], ["Si", 0.0, 0.0, 0.2619], ["Si", 0.25, 0.25, 0.2619], ["Si", 0.0, 0.5, 0.2619], ["Si", 0.25, 0.75, 0.2619], ["Si", 0.5, 0.0, 0.2619], ["Si", 0.75, 0.25, 0.2619], ["Si", 0.5, 0.5, 0.2619], ["Si", 0.75, 0.75, 0.2619], ["Si", 0.125, 0.375, 0.2182], ["Si", 0.375, 0.125, 0.2182], ["Si", 0.125, 0.875, 0.2182], ["Si", 0.375, 0.625, 0.2182], ["Si", 0.625, 0.375, 0.2182], ["Si", 0.875, 0.125, 0.2182], ["Si", 0.625, 0.875, 0.2182], ["Si", 0.875, 0.625, 0.2182], ["Si", 0.0, 0.25, 0.1746], ["Si", 0.25, 0.0, 0.1746], ["Si", 0.0, 0.75, 0.1746], ["Si", 0.25, 0.5, 0.1746], ["Si", 0.5, 0.25, 0.1746], ["Si", 0.75, 0.0, 0.1746], ["Si", 0.5, 0.75, 0.1746], ["Si", 0.75, 0.5, 0.1746], ["Si", 0.125, 0.125, 0.1309], ["Si", 0.375, 0.375, 0.1309], ["Si", 0.125, 0.625, 0.1309], ["Si", 0.375, 0.875, 0.1309], ["Si", 0.625, 0.125, 0.1309], ["Si", 0.875, 0.375, 0.1309], ["Si", 0.625, 0.625, 0.1309], ["Si", 0.875, 0.875, 0.1309], ["Si", 0.9992, 0.9998, 0.0863], ["Si", 0.2484, 0.2518, 0.0861], ["Si", 0.9988, 0.5014, 0.0866], ["Si", 0.2546, 0.7477, 0.0879], ["Si", 0.4939, 0.004, 0.0891], ["Si", 0.7481, 0.2495, 0.0847], ["Si", 0.5016, 0.4988, 0.0843], ["Si", 0.7509, 0.7476, 0.0865], ["Si", 0.1256, 0.3789, 0.0419], ["Si", 0.367, 0.1198, 0.0427], ["Si", 0.1283, 0.8717, 0.0457], ["Si", 0.3789, 0.6294, 0.0407], ["Si", 0.6214, 0.372, 0.0373], ["Si", 0.8757, 0.1216, 0.0401], ["Si", 0.6167, 0.8754, 0.048], ["Si", 0.8721, 0.6223, 0.0404], ["Si", 0.9859, 0.269, 0.9986], ["Si", 0.263, 0.973, 0.9987], ["Si", 0.0233, 0.7332, 0.0022], ["Si", 0.2284, 0.5294, 0.9992], ["Si", 0.5092, 0.217, 0.998], ["Si", 0.7144, 0.0138, 0.0037], ["Si", 0.4838, 0.7819, 0.9988], ["Si", 0.7752, 0.4733, 0.9948], ["Ga", 0.2943, 0.6359, 0.8255], ["Al", 0.0428, 0.5845, 0.8453], ["O", 0.7862, 0.2037, 0.6878], ["O", 0.9913, 0.1149, 0.6447], ["O", 0.9748, 0.8078, 0.9603], ["O", 0.8932, 0.9827, 0.7282], ["O", 0.1737, 0.1647, 0.7065], ["Al", 0.2494, 0.1159, 0.8426], ["Ga", 0.6565, 0.4, 0.7559], ["O", 0.2103, 0.7134, 0.4779], ["O", 0.7158, 0.1665, 0.772], ["O", 0.2791, 0.0258, 0.7903], ["Al", 0.4238, 0.9518, 0.53], ["O", 0.8793, 0.3685, 0.9854], ["O", 0.4843, 0.008, 0.58], ["Al", 0.1751, 0.0454, 0.5569], ["Al", 0.8343, 0.7301, 0.8529], ["O", 0.5642, 0.6459, 0.8038], ["O", 0.4114, 0.1175, 0.8644], ["Al", 0.9873, 0.1962, 0.5949], ["Al", 0.8442, 0.3205, 0.6552], ["Al", 0.7, 0.7818, 0.6632], ["O", 0.5985, 0.6619, 0.6434], ["O", 0.4094, 0.324, 0.565], ["O", 0.0179, 0.0876, 0.5548], ["Al", 0.9126, 0.872, 0.7716], ["Al", 0.6255, 0.1782, 0.6722], ["O", 0.3116, 0.0738, 0.5279], ["O", 0.807, 0.8523, 0.8899], ["O", 0.149, 0.0027, 0.8633], ["O", 0.2247, 0.0653, 0.612], ["Al", 0.5431, 0.0274, 0.8536], ["Al", 0.2833, 0.8261, 0.683], ["Al", 0.4811, 0.4651, 0.5482], ["O", 0.41, 0.2012, 0.7431], ["O", 0.3716, 0.8078, 0.5475], ["O", 0.0033, 0.5459, 0.4945], ["O", 0.5833, 0.0647, 0.711], ["Ga", 0.8504, 0.0773, 0.8603], ["O", 0.1112, 0.2974, 0.5951], ["Al", 0.3683, 0.2338, 0.9045], ["O", 0.1552, 0.6504, 0.564], ["Ga", 0.9612, 0.9335, 0.5304], ["O", 0.1913, 0.5728, 0.8716], ["O", 0.9475, 0.968, 0.4745], ["Al", 0.7355, 0.5298, 0.8924], ["Ga", 0.5729, 0.2559, 0.5804], ["O", 0.4104, 0.579, 0.5804], ["O", 0.7966, 0.5821, 0.5448], ["O", 0.6422, 0.8052, 0.7173], ["O", 0.5595, 0.1893, 0.5261], ["O", 0.3727, 0.7872, 0.8233], ["O", 0.7997, 0.7653, 0.7957], ["Ga", 0.6673, 0.6973, 0.7627], ["Al", 0.2202, 0.7635, 0.5297], ["O", 0.5565, 0.8781, 0.8753], ["O", 0.396, 0.8504, 0.732], ["Al", 0.5578, 0.1324, 0.7626], ["Ga", 0.6736, 0.0735, 0.5052], ["O", 0.197, 0.0165, 0.9551], ["O", 0.2128, 0.2049, 0.891], ["O", 0.9623, 0.7556, 0.7286], ["Al", 0.2638, 0.6169, 0.604], ["O", 0.6224, 0.7994, 0.5708], ["O", 0.3876, 0.3757, 0.8784], ["O", 0.7597, 0.9977, 0.5487], ["O", 0.366, 0.8736, 0.4514], ["O", 0.6235, 0.4173, 0.5738], ["O", 0.9637, 0.5208, 0.5941], ["O", 0.6786, 0.1172, 0.86], ["O", 0.9945, 0.3713, 0.6711], ["Ga", 0.7031, 0.2831, 0.8336], ["O", 0.1809, 0.4156, 0.7315], ["O", 0.6554, 0.1486, 0.6166], ["Al", 0.1083, 0.1081, 0.9212], ["Al", 0.3161, 0.5089, 0.9016], ["Al", 0.5246, 0.7239, 0.8518], ["O", 0.8784, 0.5688, 0.8639], ["Al", 0.9573, 0.8708, 0.6876], ["O", 0.4428, 0.2404, 0.9522], ["O", 0.7432, 0.9352, 0.9578], ["O", 0.5545, 0.3284, 0.7989], ["O", 0.5311, 0.9833, 0.4867], ["Al", 0.0733, 0.2979, 0.7129], ["O", 0.6732, 0.6795, 0.8793], ["O", 0.5195, 0.0024, 0.7964], ["O", 0.92, 0.7767, 0.5479], ["O", 0.374, 0.8776, 0.9847], ["O", 0.1437, 0.6234, 0.7933], ["O", 0.7911, 0.4011, 0.7899], ["O", 0.122, 0.6296, 0.985], ["Al", 0.4855, 0.4449, 0.8385], ["Ga", 0.3898, 0.226, 0.5168], ["O", 0.9491, 0.0448, 0.9083], ["O", 0.4102, 0.4805, 0.6892], ["O", 0.1375, 0.8982, 0.5396], ["Ga", 0.4839, 0.7305, 0.5971], ["O", 0.4572, 0.2097, 0.6502], ["O", 0.3001, 0.29, 0.4752], ["O", 0.2133, 0.244, 0.799], ["Al", 0.0603, 0.899, 0.8362], ["O", 0.3775, 0.9598, 0.6686], ["Al", 0.9768, 0.6139, 0.5458], ["O", 0.8494, 0.8187, 0.6521], ["O", 0.3336, 0.7368, 0.6357], ["O", 0.4311, 0.5968, 0.8707], ["Al", 0.1329, 0.0631, 0.6602], ["O", 0.857, 0.2954, 0.5992], ["O", 0.2913, 0.4854, 0.9544], ["O", 0.1944, 0.5172, 0.6424], ["O", 0.8736, 0.3741, 0.4543], ["O", 0.087, 0.8643, 0.7813], ["O", 0.7505, 0.1712, 0.4702], ["O", 0.6193, 0.1182, 0.9862], ["O", 0.6089, 0.908, 0.647], ["O", 0.1245, 0.9063, 0.6787], ["O", 0.2172, 0.6868, 0.7115], ["Al", 0.1068, 0.7264, 0.7523], ["Ga", 0.7898, 0.4643, 0.5869], ["Al", 0.2015, 0.4091, 0.7918], ["Al", 0.0691, 0.4282, 0.6211], ["O", 0.3451, 0.4821, 0.8025], ["Al", 0.8903, 0.9131, 0.9338], ["Ga", 0.6512, 0.9738, 0.5938], ["O", 0.0488, 0.2203, 0.9558], ["O", 0.662, 0.5513, 0.7291], ["O", 0.6418, 0.4205, 0.8655], ["O", 0.8745, 0.2399, 0.8433], ["Ga", 0.7517, 0.7433, 0.5364], ["Al", 0.6593, 0.8214, 0.9182], ["O", 0.0042, 0.751, 0.8509], ["Al", 0.5215, 0.9178, 0.698], ["Ga", 0.4208, 0.3115, 0.697], ["O", 0.623, 0.6258, 0.4504], ["O", 0.0514, 0.4292, 0.8159], ["Ga", 0.3904, 0.068, 0.6246], ["O", 0.7431, 0.8039, 0.4826], ["O", 0.561, 0.7524, 0.9552], ["O", 0.7388, 0.5215, 0.9472], ["Ga", 0.6027, 0.5163, 0.6739], ["O", 0.7456, 0.4494, 0.6482], ["O", 0.9639, 0.2455, 0.7518], ["O", 0.9174, 0.9746, 0.8191], ["Al", 0.9316, 0.331, 0.8013], ["Al", 0.2625, 0.1501, 0.7559], ["O", 0.483, 0.481, 0.4932], ["Al", 0.3856, 0.9049, 0.7848], ["O", 0.1265, 0.1252, 0.452], ["Al", 0.8393, 0.1365, 0.7363], ["Al", 0.2546, 0.5324, 0.6959], ["O", 0.5941, 0.327, 0.7037]]}, "definitions": "The barrier for holes is the channel's valence edge less the insulator's, and that for electrons is the insulator's conduction edge less the channel's. By our own rule, the glass's valence edge passes over one filled level for every 20 anions, which in oxides usually puts it 0.2 to 0.7 eV under the highest, and with nitrogen can put it further. Its conduction edge passes over up to as many empty levels that are spread over fewer than ten atoms.", "run_times": ["r²SCAN and HSE06 on the channel's crystal in our DFT code (8 atoms): 26 s on 16 vCPUs (Intel Xeon).", "melt, quench and vibrations of the glass with PET-MAD, 6 runs (125 atoms): 1,809 to 3,033 s each on 4 vCPUs (AMD EPYC, Intel Xeon).", "r²SCAN relaxation of the glass in our DFT code, 6 runs (125 atoms): 130 to 569 s each on 16 vCPUs (AMD EPYC).", "levels of the glass in our DFT code, once with HSE06 and twice with dielectric-dependent PBE0, 6 runs (125 atoms): 205 to 572 s each on 16 vCPUs (AMD EPYC, Intel Xeon).", "melt and quench of the insulator on the channel with PET-MAD, 10 runs (239 atoms): 629 to 1,143 s each on 16 vCPUs (AMD EPYC, Intel Xeon).", "r²SCAN relaxation of the stack in our DFT code, 10 runs (239 atoms): 97 to 229 s each on 16 vCPUs (Intel Xeon)."]}